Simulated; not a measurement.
{"formula": "Ba3ZrS5", "space_group": "I4/mcm", "property": "refractive index and optical absorption", "method": {"name": "r²SCAN+rVV10 by independent particles, moved to HSE06's gap, without excitons, local fields, phonons or spin–orbit coupling", "program": "dft", "known_error": "In our tests on 54 crystals with direct gaps over 1.2 eV, it missed the refractive index measured below the gap by 3% on average, while Abbe numbers were about a quarter too high, and absorption near the edge was often only half the measured."}, "notes": ["The onsets share the error of HSE06's gap. In our tests on 150 semiconductors to which it gave 1 to 4 eV, HSE06 missed the measured gap by 0.3 eV on average, and was up to about 1 eV too narrow in ionic ones.", "Coordinates of k are in the reciprocal axes of the conventional cell.", "The remaining notes are on the crystal's structure and ground state.", "The gap in r²SCAN+rVV10 is typically 20 to 30% too narrow, by our tests."], "values": {"refractive_index_at_long_wavelengths": 2.33, "electronic_permittivity": 5.43, "refractive_index_at_589_nm": 2.49, "refractive_index_at_589_nm_by_polarisation": {"across c": 2.47, "along c": 2.53}, "birefringence_at_long_wavelengths": 0.038, "birefringence_at_589_nm": 0.055, "abbe_number": null, "onset_of_direct_absorption_at_1_per_μm_eV": 2.87, "onset_above_band_gap_eV": 0.52, "onset_of_direct_absorption_at_10_per_μm_eV": 3.26, "direct_absorption_at_589_nm_per_μm": 0, "efficiency_of_an_ideal_solar_cell_0.5_μm_thick_by_direct_absorption_percent": 6.2}, "structure": {"cell": {"a": 8.427, "c": 14.468}, "sites": [["Ba", "4a", 0, 0, 0.25], ["Ba", "8h", 0.1602, 0.6602, 0], ["Zr", "4b", 0, 0.5, 0.25], ["S", "4c", 0, 0, 0], ["S", "16l", 0.1566, 0.6566, 0.3514]], "relaxed_in": "r²SCAN+rVV10", "starting_structure": "a calculated one from the Alexandria database"}, "ground_state": {"method": "r²SCAN+rVV10", "program": "dft", "energy_above_hull_meV_per_atom": 63, "magnetic_order": "none"}, "notes_on_the_results": {"notes": ["Every transition is moved up by 0.53 eV, which makes the least direct gap 2.35 eV, as in HSE06. That is also its band gap, to within 0.02 eV.", "The transition across r²SCAN+rVV10's least direct gap, at the zone-boundary point k = (0, 0, 1), is forbidden or nearly so: its Kane energy 2|p|²/m is under 0.01 eV. The first transition at that point whose mean Kane energy is 1 eV or more lies 0.86 eV higher.", "Direct absorption that is under 1 per μm, but can still matter in a thick piece, begins at the least direct gap of 2.35 eV.", "Some polarisation reaches 1 per μm at 2.85 eV, and at 2.96 eV all of them do, a spread of 0.11 eV. By axis, it is first reached at 2.85 eV across c and 2.96 eV along c.", "Up to 9 eV, the mean ε₂, smoothed, has peaks of 4.6 at 3.5 eV, 7.1 at 5.8 eV, 7.1 at 6.4 eV and 6.6 at 7.4 eV.", "The mean index rises by 0.1645 from 656 to 486 nm, for an Abbe number of 9.1, which doesn't count, since the crystal absorbs at or near those wavelengths.", "Sunlight (AM1.5G) offers 8.3 mA/cm² above the band gap of 2.34 eV, of which a film 500 nm thick on a mirror, with no reflection at its front, absorbs 3.4. With only the radiative loss of a perfect absorber with that gap, a film's efficiency would be 6.2%."]}, "run_times": {"this_property": ["HSE06 single point with band energies (18 atoms, 16 k-points, bands at 2 k-points): 2.1 min on 16 vCPUs (Intel Xeon).", "r²SCAN+rVV10 single point with independent-particle optics, 2 runs (18 atoms, 32 k-points): 24 s (1 k-point for the optics, 74 empty bands) and 10 min (131 empty bands) on 4 vCPUs (AMD EPYC).", "Together these used 76 vCPU-minutes."]}}